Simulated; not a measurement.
{"formula": "Ba6MgGa2", "space_group": "Immm", "property": "magnetic ground state among collinear orders", "method": {"name": "r²SCAN", "program": "dft", "known_error": "On metals with no moment on V to Ni or in an f shell in our tests, it told rightly whether a magnet has a net moment or is an antiferromagnet in 4 of 7, gave moments to 7 of 18 that have no magnetic order, and made weak magnets' moments several times too large. Its competing phases and elements may have used any of our builds. Put on one zero, their energies agreed within 0.13 meV per atom in nine of ten, but about one magnetic run in fifty ended in another state."}, "notes": ["The moments are spins alone, and a site's is that within a sphere whose radius is about 0.4 of its atom's shortest bond.", "A label such as Ba1 counts that element's sites, in the structure's order."], "caution": "Some of these results are doubtful; see the notes after them.", "values": {"magnetic_order": "antiferromagnetic", "kind_of_order_is_decided_in_this_method": true, "net_moment_μB_per_formula_unit": 0.0, "site_moments_μB": {"Ba1": [0.11, -0.11, 0.04, -0.04], "Ba2": [0.08, -0.08, 0.05, -0.05], "Ba3": [0.08, -0.08, 0.03, -0.03], "Mg2": [0.11, -0.11], "Ga2": [0.07, -0.07, 0.02, -0.02]}, "list_of_orders": [{"order": "the ground state's order", "energy_meV_per_magnetic_atom": -11.9}, {"order": "spins opposed in all of the Mg1–Mg2 pairs at 6.22 Å (0.2 μB on Mg)", "energy_meV_per_magnetic_atom": -11.4}, {"order": "parallel spins (0.2 μB on Mg)", "energy_meV_per_magnetic_atom": 0}]}, "structure": {"cell": {"a": 11.464, "b": 11.78, "c": 12.362}, "sites": [["Ba", "8l", 0, 0.192, 0.2409], ["Ba", "8m", 0.3257, 0, 0.3311], ["Ba", "8n", 0.2793, 0.1804, 0], ["Mg", "2a", 0, 0, 0], ["Mg", "2c", 0.5, 0.5, 0], ["Ga", "4g", 0, 0.3291, 0], ["Ga", "4j", 0.5, 0, 0.1012]], "relaxed_in": "r²SCAN", "starting_structure": "a calculated one from the Alexandria database"}, "ground_state": {"method": "r²SCAN", "program": "dft", "energy_above_hull_meV_per_atom": 25}, "notes_on_the_results": {"notes": ["By their coarse meshes of k-points, the list's energies can be several meV off.", "Spins are parallel out to 7.26 Å, and opposed in half of the Ba3–Mg2 pairs at 7.28 Å and in half of the Ba1–Mg2 pairs at 7.41 Å. DFT often gives a metal weak moments that the real one lacks, so this one's may not be real.", "This is the lowest state found from eight collinear starts. The list's distances and energies, per magnetic atom, are from rougher runs with fewer k-points, on the structure relaxed from parallel spins. With the two compared states relaxed and with the full k-points, this state lies 6.7 meV per magnetic atom below parallel spins. Most of the moment lies outside the spheres of the atoms that count as magnetic, so these energies aren't couplings between those atoms' spins. The list leaves out further states, from +20 up. The atoms that count as magnetic here are 5/12 of the Ba, half of the Mg and 1/4 of the Ga.", "In its magnetic order, a distortion shifts atoms by up to 0.03 Å, which is averaged out in the structure that is given."]}}